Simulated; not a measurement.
{"formula": "BaAu2Sn2", "space_group": "P4/nmm", "property": "Mössbauer parameters", "of": {"nucleus": "119Sn"}, "method": {"name": "r²SCAN", "program": "dft", "known_error": "In our tests its isomer shifts missed 27 measured ones by 0.12 mm/s on average, and its splittings were typically a quarter off, and too large for tin(II)."}, "notes": ["The parameters are for atoms at rest. Velocities are for the γ ray of 23.87 keV. The splitting has the sign of eQVzz, for the excited level's tabulated quadrupole moment Q of −132 mb (Stone, IAEA, INDC(NDS)-0833, 2021). A site's number counts its element's sites in the structure's order.", "The isomer shift is against CaSnO₃ or SnO₂, from the density at the nucleus by a straight line that is fitted to the measured shifts of 27 sites. How well it ranks similar crystals hasn't been tested.", "Spin–orbit coupling is left out, which can move the gradients at and beside Au and Sn. In our tests it moved some heavy elements' by next to nothing, and Bi's in Bi₂Se₃ by over half."], "caution": "The crystal's structure or ground state is in some doubt; see the notes after the results.", "structure": {"origin_choice": 2, "cell": {"a": 4.844, "c": 11.214}, "sites": [["Ba", "2c", 0.25, 0.25, 0.2421], ["Au", "2a", 0.75, 0.25, 0], ["Au", "2c", 0.25, 0.25, 0.6303], ["Sn", "2b", 0.75, 0.25, 0.5], ["Sn", "2c", 0.25, 0.25, 0.876]], "relaxed_in": "r²SCAN", "starting_structure": "a measured one from the Crystallography Open Database"}, "values": {"sites": {"Sn1": {"isomer_shift_mm_per_s": 2.23, "quadrupole_splitting_mm_per_s": 1.03, "Vzz_1e21_V_per_m2": -12.4, "asymmetry": 0, "Vzz_axis": "along c"}, "Sn2": {"isomer_shift_mm_per_s": 1.96, "quadrupole_splitting_mm_per_s": -0.2, "Vzz_1e21_V_per_m2": 2.38, "asymmetry": 0, "Vzz_axis": "along c (towards a neighbouring Au)"}}, "mean_isomer_shift_mm_per_s": 2.09}, "ground_state": {"method": "r²SCAN", "program": "dft", "energy_above_hull_meV_per_atom": 0, "magnetic_order": "none"}, "notes_on_the_results": {"notes": ["At Sn2, a coarser mesh of k-points changes the quadrupole splitting by 0.01 mm/s.", "By Löwdin's projections, Sn1's valence shell holds 1.56 s and 2.75 p electrons, of which the p orbital along the axis of Vzz holds 1.05 electrons, and the two across it 0.85 each on average; Sn2's valence shell holds 1.51 s and 2.98 p electrons, of which the p orbital along the axis of Vzz holds 0.97 electrons, and the two across it 1.00 each on average. These counts move charge from anions to cations, so they compare only between sites with like neighbours, and to about 0.03 electron. In our tests an imbalance of under 0.2 electron followed the gradient poorly. In a few test crystals an s electron was worth about +3.6 mm/s of shift, and a p electron −0.4.", "The remaining notes are on the crystal's structure and ground state.", "Learned potentials relaxed some other structures of this formula and put them higher, and DFT didn't calculate them, so one may still be lower."]}, "run_times": {"this_property": ["r²SCAN single point with electric field gradients, 2 runs (10 atoms): 12 s (726 k-points) and 18 s (1,440 k-points) on 16 vCPUs (AMD EPYC).", "r²SCAN single point (10 atoms, 300 k-points): 42 s on 4 vCPUs (Intel Xeon).", "Together these used 11 vCPU-minutes."]}}